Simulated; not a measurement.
{"series": "Ca through sheets with a six-atom hole (one ring) whose 6 rim atoms each carry one H", "what_changes": "the sheet", "about": "These values are gathered from the members' own records, and the series may have further members that aren't given here. A pair of members is compared in the methods that have both. The methods disagree on it if two put it in opposite orders, each by more than any stated margin, and it's otherwise too close to tell if one is within that margin. Signs are counted likewise. A percentage is null where the mean size is within the margin. Agreement between methods doesn't show that they're right.", "quantities": [{"quantity": "the barrier for one neutral atom to pass through, from where it lands on the upper face (0 where it falls into the opening; a low one can hide a deep trap, as it leaves out the energy to get away), in eV", "methods_and_checks": ["Plane-wave PAW DFT in our DFT code, on a neutral, free-standing sheet. r²SCAN+rVV10 (in TaS₂ and NbS₂, rev-vdW-DF2) relaxed the minima and paths, which the learned potential PET-MAD-S 1.6 proposed, and the other functionals are single points at its structures. The barriers are unchecked, as we found no measured one for a metal's passage through a known opening. Against related measurements, mostly on supported sheets or bulk crystals, r²SCAN+rVV10 missed two of our marks. Taking a top under the free atom's energy plus 0.3 eV as passable, it gave 4 of 5 reported outcomes (3 of them inferred with DFT's help), but not the only one that was blocked, Au at bilayer silica. For K on graphene it gave a binding 46% (0.46 eV) stronger, and a height just over 7% lower, than those on graphite, against marks of 25% and 7%. It met our marks on 6 bond lengths in graphene's holes (1.2% off on average; 4 are EXAFS fits of N-doped carbon powders) and on adatoms' sites and magnetism (5 of 6 right, but not Co's site). The search can miss a lower path or minimum. A second one, with other random starts and twice the effort, moved 5 of 58 random cases' barriers by over 0.1 eV: one down by 0.4 eV (53%), and four up by 8 to 14%. Another learned potential led DFT to a barrier over 0.1 eV lower in 2 of 27 (by 4 to 5%), and to such a deeper minimum in 1 of 28 (by 7% of its binding). Cells about twice as large moved 10 barriers by 0.05 eV on average (1.5% of their mean, but 45% of the smallest), and their binding energies by up to 7%, though the cases that depend most on the k-mesh weren't among them. In 4 cases VASP, on the same structures, differed by up to 0.02 eV in the barrier (at most 8%) and up to 0.13 eV in the binding energy (29% of that one)."], "members": [{"member": "graphene", "r²SCAN+rVV10": 1.43, "HSE06+rVV10": 1.71, "rev-vdW-DF2": 1.51, "RPBE": 1.43}, {"member": "monolayer h-BN", "r²SCAN+rVV10": 1.43, "HSE06+rVV10": 1.85, "rev-vdW-DF2": 1.47, "RPBE": 1.47}], "agreement": {"margin": 0.1, "all methods": {"on_each_member's_sign": {"agree": 2, "disagree": 0}, "on_each_pair's_order": {"agree": 0, "disagree": 0, "too_close_to_tell": 1}}, "HSE06+rVV10 against r²SCAN+rVV10": {"on_each_member's_sign": {"agree": 2, "disagree": 0}, "on_each_pair's_order": {"agree": 0, "disagree": 0, "too_close_to_tell": 1}, "mean_difference": 0.35, "mean_absolute_difference_as_percent_of_the_mean_size": 24.5, "mean_absolute_difference_in_changes_between_members_as_percent_of_their_mean_size": null}, "rev-vdW-DF2 against r²SCAN+rVV10": {"on_each_member's_sign": {"agree": 2, "disagree": 0}, "on_each_pair's_order": {"agree": 0, "disagree": 0, "too_close_to_tell": 1}, "mean_difference": 0.06, "mean_absolute_difference_as_percent_of_the_mean_size": 4.2, "mean_absolute_difference_in_changes_between_members_as_percent_of_their_mean_size": null}, "RPBE against r²SCAN+rVV10": {"on_each_member's_sign": {"agree": 2, "disagree": 0}, "on_each_pair's_order": {"agree": 0, "disagree": 0, "too_close_to_tell": 1}, "mean_difference": 0.02, "mean_absolute_difference_as_percent_of_the_mean_size": 1.4, "mean_absolute_difference_in_changes_between_members_as_percent_of_their_mean_size": null}}}, {"quantity": "the atom's binding energy in the deepest minimum that was found at the opening with the sheet's atoms in their places, from the free atom (positive where it binds), in eV", "methods_and_checks": ["Plane-wave PAW DFT in our DFT code, on a neutral, free-standing sheet. r²SCAN+rVV10 (in TaS₂ and NbS₂, rev-vdW-DF2) relaxed the minima and paths, which the learned potential PET-MAD-S 1.6 proposed, and the other functionals are single points at its structures. The barriers are unchecked, as we found no measured one for a metal's passage through a known opening. Against related measurements, mostly on supported sheets or bulk crystals, r²SCAN+rVV10 missed two of our marks. Taking a top under the free atom's energy plus 0.3 eV as passable, it gave 4 of 5 reported outcomes (3 of them inferred with DFT's help), but not the only one that was blocked, Au at bilayer silica. For K on graphene it gave a binding 46% (0.46 eV) stronger, and a height just over 7% lower, than those on graphite, against marks of 25% and 7%. It met our marks on 6 bond lengths in graphene's holes (1.2% off on average; 4 are EXAFS fits of N-doped carbon powders) and on adatoms' sites and magnetism (5 of 6 right, but not Co's site). The search can miss a lower path or minimum. A second one, with other random starts and twice the effort, moved 5 of 58 random cases' barriers by over 0.1 eV: one down by 0.4 eV (53%), and four up by 8 to 14%. Another learned potential led DFT to a barrier over 0.1 eV lower in 2 of 27 (by 4 to 5%), and to such a deeper minimum in 1 of 28 (by 7% of its binding). Cells about twice as large moved 10 barriers by 0.05 eV on average (1.5% of their mean, but 45% of the smallest), and their binding energies by up to 7%, though the cases that depend most on the k-mesh weren't among them. In 4 cases VASP, on the same structures, differed by up to 0.02 eV in the barrier (at most 8%) and up to 0.13 eV in the binding energy (29% of that one)."], "members": [{"member": "graphene", "r²SCAN+rVV10": 1.23, "HSE06+rVV10": 0.92, "rev-vdW-DF2": 1.06, "RPBE": 0.55}, {"member": "monolayer h-BN", "r²SCAN+rVV10": 0.26, "HSE06+rVV10": 0.19, "rev-vdW-DF2": 0.21, "RPBE": -0.18}], "agreement": {"margin": 0.1, "all methods": {"on_each_member's_sign": {"agree": 1, "disagree": 1}, "on_each_pair's_order": {"agree": 1, "disagree": 0}}, "HSE06+rVV10 against r²SCAN+rVV10": {"on_each_member's_sign": {"agree": 2, "disagree": 0}, "on_each_pair's_order": {"agree": 1, "disagree": 0}, "mean_difference": -0.19, "mean_absolute_difference_as_percent_of_the_mean_size": 25.5, "mean_absolute_difference_in_changes_between_members_as_percent_of_their_mean_size": 24.7}, "rev-vdW-DF2 against r²SCAN+rVV10": {"on_each_member's_sign": {"agree": 2, "disagree": 0}, "on_each_pair's_order": {"agree": 1, "disagree": 0}, "mean_difference": -0.11, "mean_absolute_difference_as_percent_of_the_mean_size": 14.8, "mean_absolute_difference_in_changes_between_members_as_percent_of_their_mean_size": 12.4}, "RPBE against r²SCAN+rVV10": {"on_each_member's_sign": {"agree": 1, "disagree": 1}, "on_each_pair's_order": {"agree": 1, "disagree": 0}, "mean_difference": -0.56, "mean_absolute_difference_as_percent_of_the_mean_size": 75.2, "mean_absolute_difference_in_changes_between_members_as_percent_of_their_mean_size": 24.7}}}]}